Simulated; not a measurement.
{"step": "TiI2* + H* → TiI* + HI*", "face": "TiSi(210)", "about": "Part of a network of reactions for the thermal atomic layer deposition of TiSi on itself. The slab was cut from the crystal at rev-vdW-DF2's lattice (a = 6.520, b = 3.632, c = 4.994 Å), and is 8.2 Å thick, with its lowest 56% of atoms held and Si outermost. In rev-vdW-DF2 it had the lowest surface energy of 38 endings of 9 low-index faces that aren't polar, each in its smallest cell, at chemical potentials midway between those of the film's equilibria with its two neighbouring solids. In rev-vdW-DF2's tests of this slab with Cl, CO and an adatom, a finer k-mesh than the energies' moved an energy of adsorption by up to 0.005 eV (0.3%), a wider cell (where the site was the same) by 0.006 eV (0.4%), and more held layers by 0.03 eV (1.6%), where the percentages are of those energies' mean size.", "method": "Plane-wave PAW DFT in our DFT code. rev-vdW-DF2 made the structures and vibrations, from starts that learned potentials proposed, and r²SCAN+rVV10, optB88-vdW and RPBE are single points on those structures. optB88-vdW is close kin to rev-vdW-DF2, so their agreement shows little, and RPBE has no dispersion, so it binds large fragments too weakly. A star marks what is adsorbed. Each fragment is alone in its cell on a clean face, where a film that grows is crowded and rough. Energies are electronic, with no zero-point energy unless they say so. The slab is Ti32Si32, with its lowest 36 atoms held, in a cell of 0.97 nm² by 25 Å, with a dipole correction. Its k-mesh is 2×2 shifted for structures and 3×3 shifted for energies, which are extrapolated from a Gaussian smearing of 0.2 eV. Each energy had a search for lower electronic states. rev-vdW-DF2's also tested for a magnet, and the other methods have spin only where it found one. Wavenumbers are with the slab held still, so by the reduced mass the stretch of a bond to one of its atoms is too low, by up to about half where that atom is much the lighter. Reactants and products are each at their lowest found, and apart, from runs that aren't among those timed here. Atoms count as bonded within 1.22 times the sum of their covalent radii plus 0.1 Å, and hollows of different stacking aren't told apart.", "search": "The learned potential PET-MAD began 36 scans and 80 guesses with the bonds half made, and refined the lowest. DFT tried 1 of the lowest paths, and a lower one may exist. Moves between sites and conformers are taken to be faster than the step. One calculator jumped between all these structures, which is the likely cause of any warning on its trajectory's energy.", "known_errors": ["Against 15 barriers of small molecules on Ru, Rh, Ir and NiAl, derived from measurements (three are those of functionals that match molecular beams, one of them RPBE), the mean absolute error was 0.41 eV (46% of the mean size) in rev-vdW-DF2, 0.50 (55%) in r²SCAN+rVV10, 0.35 (39%) in optB88-vdW and 0.16 (18%) in RPBE. On average rev-vdW-DF2 put the 7 from the gas 0.56 eV (77%) too low, the 5 splittings on the surface 0.29 eV (31%) too low and the 3 recombinations 0.28 eV (22%) too high. In rev-vdW-DF2, 29 differences between them of over 0.2 eV (0.87 on average) were 58% off, and 86% had the right sign. So rev-vdW-DF2 missed our pass mark (0.2 eV and 25%, with differences under 50% off and 85% right in sign). RPBE met it. Trends between faces are barely tested. No measured case had a halogen, a precursor or a large ligand, or was on Mo or a silicide.", "In all 26 whole reactions that were checked against tabulated enthalpies (of metal halides, carbonyls and RuO₄), all four methods put the way from the gaseous precursor to the film too far uphill, by a mean 1.6 to 1.9 eV a molecule (47% to 57% of the mean size). Their spread doesn't show this error, and how it's shared among the steps is unknown.", "A random 162 steps were searched again on PET-MAD alone, about three times as hard and from another seed. In rev-vdW-DF2 its top was over 0.1 eV lower (about 14% of a typical barrier) in 24, and that much higher in 11. Only 10 of the lower ones were converged saddles that lead to the products, and those were at most 0.5 eV lower.", "As a test of the program alone, VASP made r²SCAN+rVV10 single points on the same structures for 1099 steps of smaller fragments without spin. Its barriers differed from our DFT code's by a mean 0.004 eV (0.6% of their mean size), and by at most 0.03."], "outcome": "On the lowest proposed path DFT found no saddle, and its products relaxed straight back to the reactants. The path may rise further, so the barrier is a lower bound for it. The top is no stationary point: DFT relaxed it with its reacting coordinates held where PET-MAD's path was highest, and with springs on any other bond within the adsorbate that was about to part.", "top_above_the_reactants_eV": {"rev-vdW-DF2": 2.31, "r²SCAN+rVV10": 2.21, "optB88-vdW": 2.29, "RPBE": 2.12, "range": "0.19 eV, 9% of their mean size (0.10 eV without RPBE)"}, "reaction_energy_eV": {"rev-vdW-DF2": 2.14, "r²SCAN+rVV10": 2.07, "optB88-vdW": 2.12, "RPBE": 1.93, "range": "0.21 eV, 10% of their mean size (0.07 eV without RPBE)", "signs": "agree"}, "rates": {"about": "By transition-state theory, at kT/h over the highest in free energy of the top and the two sides, with no tunnelling, diffusion or count of equivalent paths. Where two fragments meet, a constant is per site, and is to be multiplied by both coverages. The adsorbate's atoms vibrate harmonically on a rigid slab, with imaginary modes and those under 50 cm⁻¹ raised to that, which understates the entropy of what is loosely bound.", "°C": [200, 300, 400], "forward": {"rev-vdW-DF2_zero_point_change_to_the_top_eV": -0.07, "rev-vdW-DF2_prefactor_over_the_top_at_300_°C_per_s": "4.1e+13", "log10_rate_constant_per_s": {"rev-vdW-DF2": [-10.4, -6.1, -3.1], "r²SCAN+rVV10": [-9.3, -5.3, -2.4], "optB88-vdW": [-10.1, -5.9, -2.9], "RPBE": [-8.3, -4.4, -1.7], "range": [2.1, 1.7, 1.4], "range_without_RPBE": [1.1, 0.8, 0.7]}}, "backward": {"rev-vdW-DF2_zero_point_change_to_the_top_eV": -0.05, "rev-vdW-DF2_prefactor_over_the_top_at_300_°C_per_s": "5.6e+12", "log10_rate_constant_per_s": {"rev-vdW-DF2": [11.4, 11.6, 11.8], "r²SCAN+rVV10": [11.7, 11.9, 12.1], "optB88-vdW": [11.5, 11.7, 11.9], "RPBE": [11.2, 11.5, 11.7], "range": [0.5, 0.4, 0.4], "range_without_RPBE": [0.3, 0.3, 0.3]}}}, "in_rev-vdW-DF2": {"apart": {"TiI2*": "Ti to 2 Si and 3 Ti; I to 1 Ti (×2)", "H*": "H to 1 Si and 2 Ti", "TiI*": "Ti to 3 Si and 3 Ti; I to 1 Ti", "HI*": "I to 1 Ti"}, "along_the_path": {"before": {"eV_against_the_top_on_the_structures_mesh": -1.83, "parting_Ti1–I2_Å": 2.69, "forming_I2–H4_Å": 2.93, "bonded": "Ti to 3 Si and 2 Ti; I to 1 Ti (×2); H to 1 Si and 1 Ti"}, "top": {"eV_against_the_top_on_the_structures_mesh": 0.0, "parting_Ti1–I2_Å": 4.68, "forming_I2–H4_Å": 1.68, "bonded": "Ti to 3 Si and 2 Ti; I to 1 Ti (×2)"}}, "at_the_top": {"bonds_to_the_slab_Å": {"Ti1–Ti(s)": [2.53, 2.73], "Ti1–Si(s)": [2.65, 2.77, 2.84], "I2–Ti(s)": [3.09], "I3–Ti(s)": [2.97]}, "own_bonds_Å": {"Ti1–I3": 2.68, "I2–H4": 1.68}, "bader_charge_e": 0.12, "bader_charges_e": {"Ti1": 0.97, "I2": -0.18, "I3": -0.55, "H4": -0.13}, "work_function_eV": {"clean": 4.59, "with_it": 4.49}, "d_band_centre_of_the_bonded_atoms_when_clean_eV": 1.03, "moment_of_the_cell_μB": 1.27, "largest_move_of_a_slab_atom_Å": 0.19, "wavenumbers_cm-1": "365i 37i 30 35 53 70 76 101 181 254 389 1515", "structure_Å": "Ti1 0.00 0.00 1.33; I2 -4.35 0.87 2.82; I3 2.31 -0.15 2.68; H4 -5.29 0.67 1.44; Si(s) 0.56 1.54 -0.76; Ti(s) -1.03 -0.54 -0.92; Ti(s) 2.19 -0.33 -0.28; Si(s) -1.63 1.99 0.11; Si(s) 0.55 -2.40 0.06; Ti(s) -3.88 0.76 -0.23"}}, "run_times": ["a search for a fragment's poses with the learned potential PET-MAD (67 atoms): 295 s on 16 vCPUs (Intel Xeon).", "a search for a step's saddles with the learned potential PET-MAD (68 atoms): 1,408 s on 16 vCPUs (Intel Xeon).", "rev-vdW-DF2 search for a saddle and its ends in our DFT code, with the learned potential PET-MAD choosing the steps (68 atoms): 1,443 s on 16 vCPUs (Intel Xeon).", "rev-vdW-DF2 relaxation of a slab in our DFT code (64 atoms): 52 s on 16 vCPUs (Intel Xeon).", "rev-vdW-DF2 single point on a slab in our DFT code, with a search for lower electronic states, 3 runs (64 to 68 atoms): 60 to 296 s each on 16 vCPUs (AMD EPYC, Intel Xeon).", "r²SCAN+rVV10 single point on a slab in our DFT code, with a search for lower electronic states, 2 runs (64 to 68 atoms): 321 to 346 s each on 16 vCPUs (AMD EPYC, Intel Xeon).", "optB88-vdW single point on a slab in our DFT code, with a search for lower electronic states, 2 runs (64 to 68 atoms): 72 to 232 s each on 16 vCPUs (AMD EPYC, Intel Xeon).", "RPBE single point on a slab in our DFT code, with a search for lower electronic states, 2 runs (64 to 68 atoms): 32 to 198 s each on 16 vCPUs (AMD EPYC, Intel Xeon).", "rev-vdW-DF2 force constants of an adsorbate by finite differences in our DFT code (68 atoms): 341 s on 16 vCPUs (AMD EPYC)."]}